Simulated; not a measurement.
{"formula": "MgNi12Ga3", "space_group": "P4/mmm", "property": "relaxed structure and formation energy", "method": {"name": "r²SCAN", "program": "dft", "known_error": "On magnetic metals in our tests, it missed measured formation enthalpies by 0.08 eV per atom and volumes by 2% on average. Its competing phases and elements may have used any of our builds. Put on one zero, their energies agreed within 0.13 meV per atom in nine of ten, but about one magnetic run in fifty ended in another state."}, "notes": ["A learned potential took the relaxation's first steps, and DFT finished it. No distortion of lower symmetry was looked for, except any that an order of spins or orbitals brings, so the crystal may be unstable against one.", "The hull is built from a list of measured and predicted phases of these elements, in the same method. Most of those were relaxed by a learned potential and then loosely by DFT, which in a few left the potential's cell as it was.", "In our tests the cohesive energies of 22 transition metals missed by 0.4 eV per atom on average, and a compound carries its elements' errors in proportion.", "The states at the Fermi level are averaged over about 0.1 eV.", "A label such as Ni1 counts that element's sites, in the structure's order.", "The formation energy is relative to hcp Mg, ferromagnetic fcc Ni and α-Ga.", "Our list of phases has no other structure of this formula, so none was compared.", "r²SCAN can give a metal moments that are too large, or that the real one lacks, and can choose the wrong order."], "structure": {"cell": {"a": 3.558, "c": 14.199}, "sites": [["Mg", "1a", 0, 0, 0], ["Ni", "1c", 0.5, 0.5, 0], ["Ni", "1d", 0.5, 0.5, 0.5], ["Ni", "2h", 0.5, 0.5, 0.2529], ["Ni", "4i", 0, 0.5, 0.1301], ["Ni", "4i", 0, 0.5, 0.376], ["Ga", "1b", 0, 0, 0.5], ["Ga", "2g", 0, 0, 0.2523]], "relaxed_in": "r²SCAN", "before_relaxation": {"source": "a calculated one, made by putting other elements into a structure from the Materials Project or the Crystallography Open Database and relaxing it with the learned potential PET-OMat", "space_group": "P4/mmm", "cell": {"a": 3.604, "c": 14.249}, "sites": [["Mg", "1a", 0, 0, 0], ["Ni", "1c", 0.5, 0.5, 0], ["Ni", "1d", 0.5, 0.5, 0.5], ["Ni", "2h", 0.5, 0.5, 0.2527], ["Ni", "4i", 0, 0.5, 0.1299], ["Ni", "4i", 0, 0.5, 0.3759], ["Ga", "1b", 0, 0, 0.5], ["Ga", "2g", 0, 0, 0.2524]]}}, "values": {"formation_energy_eV_per_atom": -0.217, "energy_above_hull_meV_per_atom": 23, "cohesive_energy_eV_per_atom": 4.35, "band_gap_eV": 0.0, "states_at_fermi_level_per_eV_per_atom": 0.51, "unenhanced_sommerfeld_coefficient_mJ_per_K2_per_mol_of_atoms": 1.2, "density_g_per_cm3": 8.66, "volume_Å3_per_atom": 11.24, "magnetic_order": "ferromagnetic", "kind_of_order_is_decided_in_this_method": true, "net_moment_μB_per_formula_unit": 4.21, "dimensions_of_bonding": 3, "is_polar": false, "nearest_neighbours_Å": {"Ni–Ga": 2.49, "Ni–Ni": 2.49, "Mg–Ni": 2.52}, "neighbours": {"Mg": "12 Ni (4 at 2.52 and 8 at 2.56 Å) [cuboctahedron]", "Ni1": "4 Mg at 2.52 Å and 8 Ni at 2.56 Å [cuboctahedron]", "Ni2, Ni3 and Ni5": "8 Ni at 2.49 to 2.52 Å and 4 Ga at 2.50 to 2.52 Å [cuboctahedron]", "Ni4": "2 Ga at 2.49 Å, 8 Ni (2 at 2.49, 4 at 2.52 and 2 at 2.56 Å) and 2 Mg at 2.56 Å [cuboctahedron]", "Ga1 and Ga2": "12 Ni at 2.49 to 2.52 Å [cuboctahedron]"}, "shortest_distances_of_other_pairs_Å": {"Ga–Ga": 3.52, "Mg–Mg": 3.56, "Mg–Ga": 3.58}, "lowest_mixture_of_other_formulas": [{"formula": "Ni3Ga", "space_group": "Pm-3m", "share_of_atoms": 0.75, "formation_energy_eV_per_atom": -0.278, "structure_is_from": "the Materials Project"}, {"formula": "MgNi2", "space_group": "P6_3/mmc", "share_of_atoms": 0.188, "formation_energy_eV_per_atom": -0.167, "structure_is_from": "the Materials Project"}, {"formula": "Ni", "share_of_atoms": 0.062}], "energy_above_that_mixture_meV_per_atom": 23}, "run_times": {"relaxation_and_ground_state": ["The learned potential PET-OMat, first guess at the structure, which DFT may not use (16 atoms): 7 s on 4 vCPUs (AMD EPYC).", "r²SCAN single point, 17 runs (16 atoms): from 15 s (196 k-points, light settings) to 4.1 min (196 k-points, spin-polarised, light settings) on 4 vCPUs (Intel Xeon), summing to 17 min.", "r²SCAN single point, 19 runs (spin-polarised): from 18 s (32 atoms, 100 k-points, light settings) to 2.2 min (16 atoms, 1,176 k-points) on 16 vCPUs, summing to 18 min.", "r²SCAN relaxation (16 atoms, 256 k-points, spin-polarised, 6 steps): 41 s on 16 vCPUs (Intel Xeon).", "r²SCAN single point, with its SCF unconverged, 2 runs (16 atoms, 196 k-points, spin-polarised, light settings): 7.3 to 16 min each on 4 vCPUs (Intel Xeon).", "r²SCAN single point, 2 runs (16 atoms, 196 k-points, spin-polarised, light settings): 2.2 to 5.2 min each on 16 vCPUs (Intel Xeon).", "r²SCAN single point (16 atoms, 196 k-points, spin-polarised, light settings): 4.7 min on 4 vCPUs (Intel Xeon).", "r²SCAN single point with band energies (16 atoms, 1,176 k-points, bands at 141 k-points, spin-polarised): 36 s on 16 vCPUs (AMD EPYC).", "Together these used 10 vCPU-hours."]}}